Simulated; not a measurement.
{"formula": "MoO2F2", "space_group": "Cmcm", "property": "electric field gradients and quadrupole couplings", "method": {"name": "r²SCAN+rVV10", "program": "dft", "known_error": "In our tests on 74 crystals, 83 quadrupole couplings of various elements lay typically 10% from the measured ones, and within 25% four times in five, though small ones can be far off."}, "notes": ["The gradients are for atoms at rest. Vzz is the tensor's principal value of largest size. A coupling is the size of eQVzz/h, for the isotope's tabulated quadrupole moment Q (Stone, IAEA, INDC(NDS)-0833, 2021).", "The remaining notes are on the crystal's structure and ground state.", "In a wide-gap oxide of Ti, V, Nb, Ta, Mo or W, the gap in r²SCAN+rVV10 is typically 0 to 15% below the measured edge of absorption, by our tests."], "values": {"sites": {"Mo": {"Vzz_1e21_V_per_m2": 7.09, "asymmetry": 0.67, "isotope": "95Mo", "quadrupole_coupling_size_MHz": 3.77, "highest_NQR_line_MHz": 1.06}, "O": {"Vzz_1e21_V_per_m2": -2.29, "asymmetry": 0.18, "Vzz_axis": "at 81° to its shortest bond (to Mo)", "isotope": "17O", "quadrupole_coupling_size_MHz": 1.42, "highest_NQR_line_MHz": 0.422}, "F": {"Vzz_1e21_V_per_m2": 9.49, "asymmetry": 0.04}}}, "structure": {"cell": {"a": 5.517, "b": 5.593, "c": 8.182}, "sites": [["Mo", "4c", 0, 0.1663, 0.25], ["O", "8g", 0.2439, 0.9768, 0.25], ["F", "8f", 0, 0.2543, 0.0318]], "relaxed_in": "r²SCAN+rVV10", "starting_structure": "a calculated one from the Alexandria database"}, "ground_state": {"method": "r²SCAN+rVV10", "program": "dft", "energy_above_hull_meV_per_atom": 0, "magnetic_order": "none"}, "notes_on_the_results": {"notes": ["By Löwdin's projections, O's p orbital along the axis of Vzz holds 1.60 electrons, and the two across it 1.54 each on average. These counts move charge from anions to cations, so they compare only between sites with like neighbours, and to about 0.03 electron. In our tests an imbalance of under 0.2 electron followed the gradient poorly."]}, "run_times": {"this_property": ["r²SCAN+rVV10 single point with electric field gradients (10 atoms, 300 k-points): 7 s on 4 vCPUs (AMD EPYC).", "r²SCAN+rVV10 single point (10 atoms, 300 k-points): 7 s on 4 vCPUs (AMD EPYC).", "Together these used 56 vCPU-seconds."]}}